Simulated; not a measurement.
{"formula": "Ca14Zn4Al12O35", "space_group": "F23", "property": "effective masses", "method": {"name": "r²SCAN without spin–orbit coupling or phonons, as the bare bands' conductivity masses, averaged over each edge's carriers at 300 K", "program": "The DFT code and BoltzTraP2 26.3.1", "known_error": "In our tests against HSE06 with spin–orbit coupling, r²SCAN's mean masses were 8% off for the electrons of 12 semiconductors and 13% off for the holes of nine, which were mostly too light."}, "notes": ["The distance to the next band is the least at one k-point, among the states within 0.1 eV of the edge.", "The remaining notes are on the crystal's structure and ground state.", "The gap of an oxide of Zn, Cd, In or tetravalent Sn in r²SCAN is often half the real one."], "values": {"electron_mass_mₑ": 0.42, "electron_density_of_states_mass_mₑ": 1.3, "effective_density_of_conduction_states_at_300_K_per_cm3": 3.8e+19, "conduction_bottom_at": "L", "distance_to_the_next_conduction_band_eV": 0.39, "hole_mass_mₑ": 0.78, "hole_density_of_states_mass_mₑ": 3.2, "effective_density_of_valence_states_at_300_K_per_cm3": 1.4e+20, "valence_top_at": "W", "distance_to_the_next_valence_band_eV": "over 3"}, "structure": {"cell": {"a": 14.854}, "sites": [["Ca", "16e", 0.1139, 0.1139, 0.1139], ["Ca", "16e", 0.887, 0.887, 0.887], ["Ca", "24f", 0.2824, 0, 0], ["Zn", "16e", 0.3278, 0.3278, 0.3278], ["Al", "4a", 0, 0, 0], ["Al", "4b", 0.5, 0.5, 0.5], ["Al", "16e", 0.6382, 0.6382, 0.6382], ["Al", "24g", 0.5064, 0.25, 0.25], ["O", "4c", 0.25, 0.25, 0.25], ["O", "16e", 0.5684, 0.5684, 0.5684], ["O", "24f", 0.1298, 0, 0], ["O", "48h", 0.0562, 0.1492, 0.2527], ["O", "48h", 0.0768, 0.2395, 0.6516]], "relaxed_in": "r²SCAN", "starting_structure": "a calculated one from the Materials Project"}, "ground_state": {"method": "r²SCAN", "program": "dft", "energy_above_hull_meV_per_atom": 64, "magnetic_order": "none"}, "notes_on_the_results": {"notes": ["Holes, whose edge lies at W: 0.78 mₑ in all directions. Their density-of-states mass, with all bands and valleys, is 3.16 mₑ. At the edge's own wavevector, the next band lies 4.57 eV lower. Among the states within 0.1 eV of the edge, that vertical distance falls to about 4.43 eV."]}, "run_times": {"this_property": ["r²SCAN single point with band energies, 6 runs (65 atoms, 3×3×3 k-mesh): from 15 s (bands at 8 k-points) to 11 min (bands at 257 k-points) on 16 vCPUs, summing to 23 min.", "BoltzTraP2, band interpolation and Boltzmann transport (65 atoms, 4 bands, 426 irreducible k-points): 4 s on 4 vCPUs (Intel Xeon).", "Together these used 6.2 vCPU-hours."]}}